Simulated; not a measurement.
{"formula": "BaIn3Sn2", "space_group": "C2/m", "property": "electric field gradients and quadrupole couplings", "method": {"name": "r²SCAN", "program": "dft", "known_error": "In our tests on 74 crystals, 83 quadrupole couplings of various elements lay typically 10% from the measured ones, and within 25% four times in five, though small ones can be far off."}, "notes": ["The gradients are for atoms at rest. Vzz is the tensor's principal value of largest size. A coupling is the size of eQVzz/h, for the isotope's tabulated quadrupole moment Q (Stone, IAEA, INDC(NDS)-0833, 2021). A site's number counts its element's sites in the structure's order.", "Spin–orbit coupling is left out, which can move the gradients at and beside In and Sn. In our tests it moved some heavy elements' by next to nothing, and Bi's in Bi₂Se₃ by over half.", "The remaining notes are on the crystal's structure and ground state.", "r²SCAN puts grey tin, the reference for Sn, about 0.1 eV per atom too far below white tin, the metal (against the real difference in Mehl et al., arXiv:2010.07168). So a metal's formation energy can be about 0.1 eV too high for each Sn atom, as our fit to measured intermetallics also finds, with a wide scatter. That changes its energy above the hull only where elemental Sn is a competing phase."], "caution": "Some of these results are doubtful; see the notes after them.", "values": {"sites": {"Ba": {"Vzz_1e21_V_per_m2": -1.87, "asymmetry": 0.58, "isotope": "137Ba", "quadrupole_coupling_size_MHz": 10.7, "highest_NQR_line_MHz": 5.63}, "In1": {"Vzz_1e21_V_per_m2": -12.7, "asymmetry": 0.53, "Vzz_axis": "towards a neighbouring Sn", "isotope": "115In", "quadrupole_coupling_size_MHz": 237, "highest_NQR_line_MHz": 38.6}, "In2": {"Vzz_1e21_V_per_m2": 8.43, "asymmetry": 0.67, "Vzz_axis": "at 89° to its shortest bond (to In)", "isotope": "115In", "quadrupole_coupling_size_MHz": 157, "highest_NQR_line_MHz": 25.3}, "In3": {"Vzz_1e21_V_per_m2": 7.09, "asymmetry": 0.87, "Vzz_axis": "at 78° to its shortest bond (to Sn)", "isotope": "115In", "quadrupole_coupling_size_MHz": 132, "highest_NQR_line_MHz": 20.6}, "Sn1": {"Vzz_1e21_V_per_m2": 4.11, "asymmetry": 0.89}, "Sn2": {"Vzz_1e21_V_per_m2": 9.06, "asymmetry": 0.92}}}, "structure": {"cell": {"a": 17.219, "b": 5.348, "c": 9.508, "beta": 121.42}, "sites": [["Ba", "4i", 0.1537, 0, 0.2214], ["In", "4i", 0.0417, 0, 0.7279], ["In", "4i", 0.2734, 0, 0.9768], ["In", "4i", 0.415, 0, 0.5054], ["Sn", "4i", 0.1698, 0, 0.6095], ["Sn", "4i", 0.472, 0, 0.1213]], "relaxed_in": "r²SCAN", "starting_structure": "a calculated one from the Alexandria database"}, "ground_state": {"method": "r²SCAN", "program": "dft", "energy_above_hull_meV_per_atom": 32, "magnetic_order": "none"}, "notes_on_the_results": {"notes": ["By Löwdin's projections, In1's p orbital along the axis of Vzz holds 0.65 electrons, and the two across it 0.49 each on average; In2's p orbital along the axis of Vzz holds 0.57 electrons, and the two across it 0.72 each on average; In3's p orbital along the axis of Vzz holds 0.55 electrons, and the two across it 0.66 each on average. These counts move charge from anions to cations, so they compare only between sites with like neighbours, and to about 0.03 electron. In our tests an imbalance of under 0.2 electron followed the gradient poorly.", "At Ba, Sn1 and Sn2, a coarser mesh of k-points may change the gradient by up to a quarter, or by 0.04 × 10²¹ V/m² where it is small.", "Where the asymmetry is near 1, Vzz's sign and axis say little."]}, "run_times": {"this_property": ["r²SCAN single point with electric field gradients, 2 runs (12 atoms): 16 s (240 k-points) and 25 s (540 k-points) on 16 vCPUs (AMD EPYC).", "r²SCAN single point (12 atoms, 240 k-points): 21 s on 16 vCPUs (AMD EPYC).", "Together these used 17 vCPU-minutes."]}}